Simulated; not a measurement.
{"formula": "Cs2SiTe2Se", "space_group": "C2/m", "property": "orbital make-up of the electronic states", "method": {"name": "r²SCAN+rVV10, with Löwdin's projections of the states", "program": "our DFT code", "known_error": "In our tests on 61 crystals, our DFT code and VASP agreed within 0.05 eV on a centre and 1 point on a share nine times in ten, but another choice of orbitals often changes a share by 10 to 60% of itself, and typically moves a centre by 0.1 eV, or by 0.3 for an early metal's d and 0.7 for a metal's p."}, "notes": ["Our DFT code projects the states on free atoms' orbitals, made orthogonal by Löwdin's method, and our own script averages over energy, so counts and shares are approximate.", "A shell's centre is the mean energy of the middle 80% of its filled states, over all its element's atoms, and its marks are the means around their 10% and 90% points. Its count includes its share of the bonds, so a formally empty shell has one too.", "Energies are from the valence-band top, and states are counted down to −17 eV. A shell may have gaps between its marks, so its centre is a mean and needn't be a level. Weight in a distant band can pull a mark far out, and the centre too.", "The shares of the highest filled and the lowest empty state are means over any states that are degenerate with them. Those within 0.3 eV can differ, since a flatter band nearby can outweigh that state.", "The empty d shell of Cs isn't projected on, so the other atoms' shares take in part of that weight.", "These states are calculated without spin–orbit coupling, which would split Cs 5p, Se 4p and Te 5p.", "The remaining notes are on the crystal's structure and ground state.", "The gap in r²SCAN+rVV10 is typically 20 to 30% too narrow, by our tests."], "caution": "Some of these results are doubtful; see the notes after them.", "values": {"filled_shells": {"Cs 5p": {"electrons_per_atom": 6.0, "centre_eV": -8.18, "lower_mark_eV": -8.4, "upper_mark_eV": -8.0}, "Si 3p": {"electrons_per_atom": 2.4, "centre_eV": null, "lower_mark_eV": null, "upper_mark_eV": -2.3}, "Te 5s": {"electrons_per_atom": 1.8, "centre_eV": -9.82, "lower_mark_eV": -11.0, "upper_mark_eV": -5.8}, "Te 5p": {"electrons_per_atom": 4.8, "centre_eV": -1.01, "lower_mark_eV": -3.7, "upper_mark_eV": -0.2}, "Se 4p": {"electrons_per_atom": 4.6, "centre_eV": -2.69, "lower_mark_eV": -6.0, "upper_mark_eV": -0.7}}, "shares_within_0.3_eV_of_the_valence_band_top_percent": {"Te 5p": 86, "Se 4p": 9, "the rest": 4}, "shares_within_0.3_eV_of_the_conduction_band_bottom_percent": {"Se 4p": 25, "Te 5p": 18, "Si 3p": 9, "the rest": 48}, "shares_of_the_highest_filled_state_percent": {"Te 5p": 84, "Se 4p": 14, "the rest": 2}, "shares_of_the_lowest_empty_state_percent": {"Se 4p": 24, "Te 5p": 11, "Si 3p": 11, "the rest": 55}}, "structure": {"cell": {"a": 14.877, "b": 7.654, "c": 10.807, "beta": 125.78}, "sites": [["Cs", "4i", 0.0831, 0, 0.3466], ["Cs", "4i", 0.2825, 0, 0.172], ["Si", "4i", 0.393, 0, 0.8271], ["Te", "4i", 0.2056, 0, 0.7655], ["Te", "4i", 0.4023, 0, 0.6078], ["Se", "4g", 0, 0.2731, 0]], "relaxed_in": "r²SCAN+rVV10", "starting_structure": "a calculated one from the Open Quantum Materials Database"}, "ground_state": {"method": "r²SCAN+rVV10", "program": "our DFT code", "energy_above_hull_meV_per_atom": 1, "magnetic_order": "none"}, "notes_on_the_results": {"notes": ["Part of Si 3p lies far down, among the s bands, which pull its lower mark down to −11.8 eV, and can pull its centre too, which comes out at −4.94 eV, so neither is given as a value.", "The highest energy at which Cs 5p holds most of the states is −7.96 eV, and the next band begins 1.15 eV above that.", "The rest of the states lies in shells that aren't named, such as most elements' outer s, or in no orbital, as between the atoms. At the conduction-band bottom it is so large that the named shells are a poor description. Most metals' empty p shells aren't projected on, so their neighbours' counts and shares take in part of that weight."]}, "run_times": {"this_property": ["Our DFT code, r²SCAN+rVV10 single point with density of states (12 atoms, 4×4×4 k-mesh, 9×9×9 k-mesh for the density of states): 3.2 min on 16 vCPUs (Intel Xeon)."]}}